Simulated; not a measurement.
{"formula": "ZrPtGa5", "space_group": "P4/mmm", "property": "Bader charges", "method": {"name": "r²SCAN, with Bader's analysis of the density", "program": "our DFT code", "known_error": "In our tests on over 100 crystals, our DFT code's and VASP's mean charges of an element differed by 0.01 e in the median, and by about 0.3 e at most, in perchlorates, where our DFT code's match a calculation with all the electrons."}, "notes": ["Sites are numbered by element in the order of the structure's list, and are given only where an element's atoms differ by 0.05 e or more.", "A Bader charge is not an oxidation state: in a salt it's usually smaller, and in an alloy it also counts how the atoms share the space.", "Our own script averages the atoms' charges, and gives any maximum of the density on a bond between two like atoms of a non-metal or metalloid to those atoms.", "Electrons between the atoms, as in an electride, count as an atom's unless the density has a maximum there.", "The values leave out spin–orbit coupling."], "structure": {"cell": {"a": 4.279, "c": 6.628}, "sites": [["Zr", "1a", 0, 0, 0], ["Pt", "1b", 0, 0, 0.5], ["Ga", "1c", 0.5, 0.5, 0], ["Ga", "4i", 0, 0.5, 0.288]], "relaxed_in": "r²SCAN", "starting_structure": "a calculated one from the Alexandria database"}, "values": {"mean_charges_e": {"Zr": 1.36, "Pt": -1.4, "Ga": 0.01}, "charges_of_unlike_sites_e": {"Ga1": -0.38, "Ga2": 0.1}, "mean_basin_volumes_Å3": {"Zr": 14.8, "Pt": 22.4, "Ga": 16.8}}, "ground_state": {"method": "r²SCAN", "program": "our DFT code", "energy_above_hull_meV_per_atom": 66, "magnetic_order": "none"}, "run_times": {"this_property": ["Our DFT code, r²SCAN single point with Bader charges (7 atoms, 720 k-points): 11 s on 4 vCPUs (AMD EPYC)."]}}